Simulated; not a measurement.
{"formula": "FeGe(OH)6", "space_group": "P1", "property": "a calculation that gave no result", "of": "relaxed structure and ground state", "method": {"name": "AM05", "program": "VASP 6.6.1", "in_general": "The crystal is relaxed with density functional theory in VASP, a plane-wave PAW code, using AM05, a GGA functional, with spin. DFT starts from a learned potential's guess (PET-MAD or PET-OMat) where that lies near the starting structure, and from the starting structure too where the guess goes far. A few collinear magnetic orders are tried wherever a moment survives, and the relaxation keeps the starting symmetry unless such an order lowers it. All this is at 0 K, for perfectly ordered crystals, without zero-point energy, spin–orbit coupling, a Hubbard U or long-range dispersion forces. VASP gives the energies, forces and stresses, and our own optimiser moves the atoms and the cell, with the stress corrected for the finite cutoff.", "caveats": ["The real crystal is in P4₂/n, with its H disordered. This is an ordered model of it."]}, "notes": ["Its times may leave out other runs that it had begun."], "structure": {"relaxed_in": null, "starting_structure": "one from the Crystallography Open Database (Ross et al., American Mineralogist, 1988), to which we added H by geometry", "before_relaxation": {"space_group": "P1", "cell": {"a": 7.488, "b": 7.594, "c": 7.594, "alpha": 90, "beta": 90, "gamma": 90}, "sites": [["Fe", "1a", 0, 0, 0], ["Fe", "1a", 0, 0.5, 0.5], ["Fe", "1a", 0.5, 0, 0.5], ["Fe", "1a", 0.5, 0.5, 0], ["Ge", "1a", 0, 0, 0.5], ["Ge", "1a", 0, 0.5, 0], ["Ge", "1a", 0.5, 0, 0], ["Ge", "1a", 0.5, 0.5, 0.5], ["O", "1a", 0.065, 0.073, 0.268], ["O", "1a", 0.065, 0.427, 0.232], ["O", "1a", 0.083, 0.733, 0.057], ["O", "1a", 0.083, 0.767, 0.443], ["O", "1a", 0.233, 0.063, 0.579], ["O", "1a", 0.233, 0.437, 0.921], ["O", "1a", 0.267, 0.079, 0.937], ["O", "1a", 0.267, 0.421, 0.563], ["O", "1a", 0.417, 0.557, 0.267], ["O", "1a", 0.417, 0.943, 0.233], ["O", "1a", 0.435, 0.732, 0.573], ["O", "1a", 0.435, 0.768, 0.927], ["O", "1a", 0.565, 0.232, 0.073], ["O", "1a", 0.565, 0.268, 0.427], ["O", "1a", 0.583, 0.057, 0.767], ["O", "1a", 0.583, 0.443, 0.733], ["O", "1a", 0.733, 0.579, 0.437], ["O", "1a", 0.733, 0.921, 0.063], ["O", "1a", 0.767, 0.563, 0.079], ["O", "1a", 0.767, 0.937, 0.421], ["O", "1a", 0.917, 0.233, 0.557], ["O", "1a", 0.917, 0.267, 0.943], ["O", "1a", 0.935, 0.573, 0.768], ["O", "1a", 0.935, 0.927, 0.732], ["H", "1a", 0.0227, 0.1965, 0.2717], ["H", "1a", 0.098, 0.7688, 0.3135], ["H", "1a", 0.1963, 0.4359, 0.2196], ["H", "1a", 0.2124, 0.7271, 0.0308], ["H", "1a", 0.216, 0.0491, 0.7075], ["H", "1a", 0.2178, 0.462, 0.7939], ["H", "1a", 0.2824, 0.2997, 0.5176], ["H", "1a", 0.2879, 0.2068, 0.9522], ["H", "1a", 0.2896, 0.9767, 0.2244], ["H", "1a", 0.303, 0.7289, 0.5668], ["H", "1a", 0.4159, 0.6869, 0.2785], ["H", "1a", 0.4747, 0.7769, 0.803], ["H", "1a", 0.5237, 0.2194, 0.1962], ["H", "1a", 0.5886, 0.3134, 0.7201], ["H", "1a", 0.6963, 0.2832, 0.4233], ["H", "1a", 0.7091, 0.021, 0.7825], ["H", "1a", 0.7216, 0.7069, 0.4594], ["H", "1a", 0.726, 0.7974, 0.0222], ["H", "1a", 0.7762, 0.9521, 0.2918], ["H", "1a", 0.7836, 0.5463, 0.2072], ["H", "1a", 0.7914, 0.2798, 0.9815], ["H", "1a", 0.8034, 0.5682, 0.7798], ["H", "1a", 0.9015, 0.2142, 0.6851], ["H", "1a", 0.9726, 0.8023, 0.7243]]}}, "notes_on_the_results": {"notes": ["It was stopped before it finished."]}, "run_times": {"this_calculation": ["The learned potential PET-OMat, first guess at the structure, which DFT may not use (56 atoms): 25 s on 4 vCPUs (AMD EPYC).", "VASP, AM05 single point, 2 runs (56 atoms, 16 k-points, spin-polarised, light settings): 20 to 60 min each on 32 vCPUs (AMD EPYC).", "The learned potential PET-OMat, finite-difference Hessian to precondition DFT's relaxation, 2 runs (56 atoms): 38 to 53 s each on 4 vCPUs.", "VASP, AM05 relaxation, unfinished, 2 runs (56 atoms, spin-polarised): 10 h (48 k-points) and 10 h (16 k-points) on 32 vCPUs (AMD EPYC).", "Together these used 683 vCPU-hours."]}}